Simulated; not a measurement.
{"formula": "W18O49", "space_group": "P2/m", "property": "relaxed structure and ground state", "method": {"name": "BEEF-vdW", "program": "VASP 6.6.1", "in_general": "The crystal is relaxed with density functional theory in VASP, a plane-wave PAW code, using BEEF-vdW, a nonlocal van der Waals functional that was trained on molecules, solids and surfaces, with spin. DFT starts from a learned potential's guess (PET-MAD or PET-OMat) where that lies near the starting structure, and from the starting structure too where the guess goes far. A few collinear magnetic orders are tried wherever a moment survives, and the relaxation keeps the starting symmetry unless such an order lowers it. All this is at 0 K, for perfectly ordered crystals, without zero-point energy, spin–orbit coupling or a Hubbard U. VASP gives the energies, forces and stresses, and our own optimiser moves the atoms and the cell, with the stress corrected for the finite cutoff.", "caveats": ["This is the oxide that is also written WO₂.₇₂."]}, "structure": {"cell": {"a": 14.201, "b": 3.818, "c": 17.897, "beta": 110.64}, "sites": [["W", "2m", 0.0241, 0, 0.7757], ["W", "2m", 0.0707, 0, 0.5724], ["W", "2m", 0.1237, 0, 0.0864], ["W", "2m", 0.2009, 0, 0.4131], ["W", "2m", 0.246, 0, 0.7557], ["W", "2m", 0.2843, 0, 0.9531], ["W", "2m", 0.3523, 0, 0.2782], ["W", "2m", 0.3682, 0, 0.627], ["W", "2m", 0.4943, 0, 0.8583], ["O", "1a", 0, 0, 0], ["O", "2m", 0.0355, 0, 0.1498], ["O", "2m", 0.084, 0, 0.4633], ["O", "2m", 0.0922, 0, 0.3125], ["O", "2m", 0.0973, 0, 0.6938], ["O", "2m", 0.1748, 0, 0.8411], ["O", "2m", 0.2063, 0, 0.0155], ["O", "2m", 0.2348, 0, 0.1878], ["O", "2m", 0.2246, 0, 0.6359], ["O", "2m", 0.2909, 0, 0.3576], ["O", "2m", 0.3047, 0, 0.5173], ["O", "2m", 0.3547, 0, 0.8684], ["O", "2m", 0.3819, 0, 0.7444], ["O", "2m", 0.4187, 0, 0.194], ["O", "2m", 0.4121, 0, 0.0356], ["O", "2m", 0.496, 0, 0.3532], ["O", "2n", 0.0317, 0.5, 0.7769], ["O", "2n", 0.0728, 0.5, 0.5757], ["O", "2n", 0.1272, 0.5, 0.0867], ["O", "2n", 0.1972, 0.5, 0.4163], ["O", "2n", 0.2458, 0.5, 0.7567], ["O", "2n", 0.2844, 0.5, 0.9487], ["O", "2n", 0.3575, 0.5, 0.2806], ["O", "2n", 0.3649, 0.5, 0.6295], ["O", "2n", 0.487, 0.5, 0.8607]], "relaxed_in": "BEEF-vdW", "starting_structure": "a calculated one from the Materials Project", "before_relaxation": {"space_group": "P2/m", "cell": {"a": 14.199, "b": 3.859, "c": 18.287, "beta": 109.71}, "sites": [["W", "2m", 0.0254, 0, 0.7766], ["W", "2m", 0.083, 0, 0.5834], ["W", "2m", 0.1252, 0, 0.0849], ["W", "2m", 0.1921, 0, 0.4176], ["W", "2m", 0.2537, 0, 0.7605], ["W", "2m", 0.2865, 0, 0.9506], ["W", "2m", 0.3449, 0, 0.2797], ["W", "2m", 0.3725, 0, 0.6277], ["W", "2m", 0.4998, 0, 0.8568], ["O", "1a", 0, 0, 0], ["O", "2m", 0.0289, 0, 0.146], ["O", "2m", 0.0738, 0, 0.4687], ["O", "2m", 0.0862, 0, 0.312], ["O", "2m", 0.105, 0, 0.6998], ["O", "2m", 0.1756, 0, 0.8413], ["O", "2m", 0.2067, 0, 0.0231], ["O", "2m", 0.2267, 0, 0.1898], ["O", "2m", 0.2336, 0, 0.6398], ["O", "2m", 0.2896, 0, 0.3589], ["O", "2m", 0.3081, 0, 0.5215], ["O", "2m", 0.3619, 0, 0.8711], ["O", "2m", 0.3891, 0, 0.7455], ["O", "2m", 0.4115, 0, 0.1961], ["O", "2m", 0.4145, 0, 0.0414], ["O", "2m", 0.4882, 0, 0.3512], ["O", "2n", 0.0338, 0.5, 0.7772], ["O", "2n", 0.0812, 0.5, 0.5835], ["O", "2n", 0.1251, 0.5, 0.0878], ["O", "2n", 0.1899, 0.5, 0.4208], ["O", "2n", 0.2527, 0.5, 0.7606], ["O", "2n", 0.2853, 0.5, 0.9495], ["O", "2n", 0.3498, 0.5, 0.2793], ["O", "2n", 0.3721, 0.5, 0.6322], ["O", "2n", 0.4906, 0.5, 0.8563]]}}, "values": {"volume_Å3_per_atom": 13.55, "density_g_per_cm3": 7.49, "formation_energy_eV_per_atom": -2.117, "band_gap_eV": 0.0, "magnetic_order": "none"}, "measured": ["Measured at an unlisted temperature: a = 14.028 Å, b = 3.783 Å, c = 17.704 Å and β = 110.59° (Lamire et al., Revue de Chimie Minerale 24, 369, 1987; COD 1001678). The relaxed volume is 3.2% larger. In the measured cell, the relaxed fractional coordinates put every atom within 0.06 Å of its measured place."], "notes_on_the_results": {"notes": ["Relaxed W₁₈O₄₉: space group P2/m, 67 atoms in the primitive cell, 13.55 Å³ per atom, 7.49 g/cm³", "Neighbours: W1, W3, W4, W6, W7, W8 and W9 have 6 O at 1.79 to 2.15 Å [WO₆ octahedron, uneven bonds, angles 70 to 107°]. W2 has 6 O at 1.91 to 2.08 Å and 1 W at 2.66 Å [WO₆ octahedron, angles 70 to 99°]. W5 has 7 O at 1.91 to 2.11 Å [WO₇ pentagonal bipyramid]. O1, O2, O4, O7, O8, O10, O11, O15, O17, O18, O19, O20, O21, O22, O23, O24 and O25 have 2 W at 1.81 to 2.01 Å (157 to 180° apart). O3, O6, O9 and O12 have 3 W at 2.03 to 2.15 Å. O5 and O13 have 3 W at 2.01 to 2.10 Å. O14 has 2 W at 1.79 and 2.04 Å (166° apart). O16 has 2 W at 1.83 and 2.01 Å (152° apart).", "DFT ends in this structure both from the starting structure and from a learned potential's guess.", "Formation energy: −2.117 eV per atom, from bcc W (space group Im-3m) and O₂ molecules.", "Magnetism: no moments. No lower state came from starting with parallel or opposed spins. A doubled cell would be over our limit of 80 atoms, and so spins that are one cell apart couldn't be opposed, as in W–W pairs at 3.82 Å. Moments that survive only when those are opposed would have been missed.", "Band gap (BEEF-vdW): none, so it is a metal. Its Fermi level lies about 1.1 eV above a gap of about 0.8 eV, with 10 electrons between them for every 67 atoms. The density of states at the Fermi level, averaged over about 0.1 eV, is 0.20 per eV per atom."]}, "run_times": {"this_calculation": ["The learned potential PET-MAD, first guess at the structure, which DFT may not use (67 atoms): 29 s on 4 vCPUs (Intel Xeon).", "VASP, BEEF-vdW single point, 11 runs (67 atoms): from 13 min (21 k-points, spin-polarised, light settings) to 87 min (6 k-points, spin-polarised, light settings) on 32 vCPUs, summing to 6.7 h.", "The learned potential PET-OMat, finite-difference Hessian to precondition DFT's relaxation, 4 runs (67 atoms): 26 to 33 s each on 4 vCPUs, summing to 2.0 min.", "VASP, BEEF-vdW relaxation, 4 runs (67 atoms): from 2.7 h to 5.0 h (both of those: 12 k-points, spin-polarised, 10 steps) on 32 vCPUs, summing to 14 h.", "VASP, BEEF-vdW single point with band energies (67 atoms, 60 k-points, bands at 57 k-points): 74 min on 32 vCPUs (AMD EPYC).", "Together these used 699 vCPU-hours."]}}